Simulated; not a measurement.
{"material": "amorphous In₅₀Zn₅₀ oxide", "nominal_atomic_percent": {"In": 22.22, "O": 55.56, "Zn": 22.22}, "how_its_cells_were_made": "The learned potential PET-MAD-S 1.6 cooled 6 melts of about 99 atoms (starting temperature 2900 to 3400 K) at 63 to 75 K/ps, with its pressure corrected to DFT's, to 45% of their starting temperature, and then to 300 K in a few ps. VASP, in r²SCAN+rVV10 without spin, then relaxed each glass's atoms and volume at 0 K. Springs kept the hot anions from pairing. So fast a quench leaves more disorder than a real glass has, and the composition may really crystallise or unmix.", "cells": 6, "density": {"method": "The volume that VASP's r²SCAN+rVV10 gave after the learned potential's quench.", "known_error": "It was 4% from the measured density (root mean square) in 45 oxide glasses and dense films.", "g_per_cm3": 6.39}, "thermal_conductivity": {"method": "Calculated by the harmonic theory of Allen and Feldman, in r²SCAN+rVV10 without spin, by our plane-wave PAW DFT code. That relaxed each cell's atoms again at its volume, to 0.003 eV/Å, and found its force constants by perturbation theory, at 500 eV and Γ. They were interpolated to 4×4×4 wavevectors, with the long-ranged forces of the Born charges. A mode's diffusivity sums its couplings to the others by the heat flux, and we gave that sum's delta function a Gaussian's standard deviation of 0.95 to 0.99 meV, which is four spacings of the lower half of the modes. The modes have Bose–Einstein statistics, and the structure is frozen at every temperature. Anharmonicity, the long free paths of sound waves, any electrons' heat and a film's interfaces are left out.", "known_error": "It usually reads low, and it failed its check on films. For about 55 bulk oxide glasses at room temperature, it gave a median 0.8 of the measured value, and 0.65 to 1.1 for eight in ten. About a quarter of those were measured as diffusivities, which we multiplied by our own heat capacities. For 19 oxide and nitride films the median was 0.8 too, but that range was 0.5 to 1.6, and it predicted the changes between one laboratory's films no better than assuming none. In–Zn and In–Ga–Zn oxides read 0.45 to 0.75, and no oxide of Hf or Zr could be checked. Other temperatures are nearly unchecked, and the cold values can be much lower still, as Si₃N₄'s was at 100 K.", "numerical_tests": "In tests on three to fourteen oxide cells each, other k-points, a higher cutoff or HSE06 moved the value at 300 K by under 2%. Twice the atoms moved Al₂O₃'s by 2%, and SiO₂'s by −1 ± 8%. VASP's force constants, with our own sum, agreed within 3% in two cells.", "cautions": ["Some of these results are doubtful; see the notes after them."], "at_300_k_w_per_m_k": 0.802, "its_standard_error_over_the_cells": 0.006, "by_cell_at_300_k_w_per_m_k": {"1": 0.787, "2": 0.805, "3": 0.791, "4": 0.804, "5": 0.825, "6": 0.798}, "thermal_diffusivity_at_300_k_mm2_per_s": 0.306, "by_temperature_w_per_m_k": {"100 K": 0.474, "150 K": 0.609, "200 K": 0.7, "250 K": 0.761, "300 K": 0.802, "400 K": 0.851, "500 K": 0.877, "600 K": 0.892}, "notes_on_the_results": {"cautions": ["In cell 3, the Bragg reflections are near or over our limit for a glass, so there may be some crystalline order.", "In cells 1 and 6, some interpolated modes away from Γ are imaginary, and are left out."]}}, "minimum_thermal_conductivity": {"method": "Cahill and Pohl's formula, for comparison, with the speeds of sound from Voigt's averages of VASP's r²SCAN+rVV10 elastic constants. For those a learned potential proposed how the ions follow a strain.", "known_error": "For about 75 oxides and nitrides, the value at 300 K was a median 1.0 times the measured one, and 0.7 to 1.6 for eight in ten. Such cells' Young's moduli average about a fifth under the measured ones, so the speeds are probably a tenth low.", "longitudinal_and_transverse_speeds_km_per_s": [5.02, 2.44], "at_300_k_w_per_m_k": 0.9, "at_high_temperature_w_per_m_k": 1.0}, "thermodynamics": {"method": "Our harmonic sums over the same r²SCAN+rVV10 modes of our DFT code, at constant volume.", "known_error": "They weren't checked against measurements. They leave out anharmonicity, expansion, the glass transition and the configurational entropy.", "heat_capacity_j_per_g_k": {"100 K": 0.192, "150 K": 0.274, "200 K": 0.336, "250 K": 0.379, "300 K": 0.41, "400 K": 0.447, "500 K": 0.468, "600 K": 0.48}, "vibrational_entropy_at_300_k_j_per_k_and_mole_of_atoms": 23.1, "zero_point_energy_mev_per_atom": 58.3}, "vibrations": {"method": "Our sums over the same harmonic r²SCAN+rVV10 modes and Allen–Feldman diffusivities of our DFT code, with the cells pooled. A participation ratio is 1 where all atoms share a mode's energy equally.", "known_error": "They weren't checked against measurements. In four cells of various glasses, VASP's wavenumbers agreed within about 5 cm⁻¹ (root mean square). So small a cell describes the lowest band poorly, and overstates a localised mode's participation ratio.", "columns": ["per cent of the modes", "their mean diffusivity in mm²/s", "per cent of the conductivity at 300 K", "their mean participation ratio at Γ", "per cent of the infrared intensity at Γ, by the Born charges of every cell"], "by_wavenumber_per_cm": {"0 to 50": [1.9, 0.884, 6.9, 0.19, 0.2], "50 to 100": [10.7, 0.443, 19.0, 0.31, 1.3], "100 to 150": [14.0, 0.396, 21.9, 0.34, 2.1], "150 to 200": [9.8, 0.379, 14.3, 0.36, 3.2], "200 to 250": [8.2, 0.254, 7.7, 0.36, 4.3], "250 to 300": [6.3, 0.15, 3.3, 0.28, 8.8], "300 to 350": [6.7, 0.19, 4.2, 0.24, 16.6], "350 to 400": [6.7, 0.224, 4.7, 0.25, 19.9], "400 to 450": [7.2, 0.25, 5.2, 0.27, 18.1], "450 to 500": [7.4, 0.246, 4.9, 0.27, 10.9], "500 to 550": [7.2, 0.217, 3.9, 0.26, 6.6], "550 to 600": [6.7, 0.176, 2.6, 0.21, 4.0], "600 to 650": [4.9, 0.113, 1.1, 0.13, 2.6], "650 to 700": [2.1, 0.046, 0.2, 0.05, 1.3], "700 to 750": [0.2, 0.006, 0.0, 0.02, 0.2]}}, "dielectric_response": {"method": "Perturbation theory in r²SCAN+rVV10 by our DFT code, on a shifted 2×2×2 mesh, with the ions' part from the harmonic modes at Γ. One soft mode can dominate that part in a cell, so these are medians over every cell.", "known_error": "These weren't themselves checked against measurements. In 356 oxide cells both constants were a median 2% above those of a method in VASP, whose static constant erred by about 25% against measured oxides. That one was 1.6 to 1.8 times too high for five of nine films with much La or Zr, and only 0.4 to 0.6 of the four highest measured constants, those of Nb₂O₅, SrTa₂O₆, LaLuO₃ and a bismuth borate.", "electronic_dielectric_constant": 4.51, "static_dielectric_constant": 14.2, "mean_born_charges_e": {"In": 3.21, "O": -2.13, "Zn": 2.13}}, "run_times": ["r²SCAN+rVV10 relaxation, perturbation theory with a field and Allen–Feldman sums in our DFT code, 6 runs (99 atoms): 595 to 798 s each on 16 vCPUs (AMD EPYC)."]}